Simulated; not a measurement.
{"formula": "Rb2Bi2(SeO3)3F2", "space_group": "Cm", "property": "barrier to an ion's migration", "of": {"ion": "Rb", "charge": 1, "mechanism": "vacancy", "path": "the easiest"}, "method": {"name": "HSE06 in a supercell, on paths from nudged elastic bands in the learned potential PET-MAD", "program": "The DFT code, with UPET 0.3.1 and ASE 3.30 for the paths", "known_error": "In our tests on 21 barriers of charged defects in insulators, nearly all of them vacancies, HSE06 missed the measured one by 0.16 eV on average and was too low in 17, where r²SCAN missed by 0.13 eV."}, "notes": ["The barrier is the least energy, above the lowest form of one isolated vacancy, at which the hops that were found join into an endless path. The energy to make the vacancy, its binding to other defects, and zero-point motion are left out.", "The supercell has 72 atoms and repeats every 9.8 Å, with the crystal's lattice held. The vacancy is made by removing Rb⁺, against a uniform background charge, so no polaron goes with it. The lattice is r²SCAN's, and HSE06's own could give another barrier. The potential has no notion of charge, so its own energies may be those of another charge.", "The potential's own figures and the size corrections come from structures that the learned potential PET-MAD relaxed and DFT didn't. The potential was trained on r²SCAN, and has no notion of charge.", "Each energy has its own size correction, for the strain between the defect and its periodic copies, which the potential finds in a cell of 288 atoms.", "HSE06 samples the supercell's whole zone with one special k-point.", "An element's sites are numbered in the order in which the structure lists them.", "The search follows a limited number of forms and hops, and can miss a lower path.", "Fixed settings of the search for hops, unless a run says otherwise: BFGS relaxes the defect's forms to 0.015 eV/Å or for 150 steps, whichever comes first. Each hop is first relaxed halfway along, in up to 5 of the roomiest ways past the atoms in between. Only hops that may bear on a barrier, and a few more, get a band, by one of those ways. Another way gets one only if its middle lies below that band's top, so a lower way can be missed. A band starts with 5 to 9 images between its ends, and has springs of 1 eV/Å² and the improved tangent. FIRE moves it to 0.3 eV/Å or for 25 steps, and then, with its top image climbing and looser limits for the others, to 0.04 eV/Å or for 80 steps. A band that passes a resting place is split there. A top image that hasn't settled is then moved on its own, by BFGS. A hop is given up if its ends relax to other places, if over 0.12 eV/Å is left on its top image, or if an atom jumps over 2.2 Å between images. In a larger cell BFGS relaxes each form and saddle to 0.01 eV/Å or for 110 steps, with a saddle kept from moving along its unstable mode, or along its band if none is found. It counts as lost there if its fastest atom's distance to one of its 4 nearest neighbours changes by over 0.3 Å. Any band still running 120 minutes into the search is stopped, and so is any relaxation at 180 minutes.", "Fixed settings of the denser bands in PET-MAD: up to 12 hops that still have no saddle, and may decide the easiest path or the barrier that was asked for, get such bands from two starts, and keep the lower. Those have 7 to 35 images between their ends, whatever number the run has set, and springs of 5 eV/Å². FIRE moves them whole for up to 250 steps, and only then do their top images climb, by BFGS. They are given up 220 minutes into the search, and in this potential the search's other two limits on time are 180 minutes longer than usual.", "Fixed settings of DFT's correction of a hop: it takes up to 10 quasi-Newton steps, which start from the potential's force constants and move no atom over 0.2 Å. They end once the next is predicted to change the energy by under 0.02 eV, or 0.06 after the last that is allowed, and that change is added. A saddle whose first forces reach 0.15 eV/Å (rms) is also tested by a step off it, if any step is left. HSE06 takes its own such steps after the semilocal functional's, from that one's geometry and force constants wherever it has settled the cell.", "The values leave out spin–orbit coupling.", "The remaining notes are on the crystal's structure and ground state.", "With spin–orbit coupling a gap in r²SCAN is usually too narrow, so it needn't be nearer the real one than the gap without."], "caution": "Some of these results are doubtful; see the notes after them.", "values": {"barrier_eV": 0.84, "path_crosses_the_crystal": "along b", "hops_calculated_in_DFT": [{"between": "Rb2 and Rb1", "length_Å": 4.14, "saddle_above_the_lowest_form_eV": 0.84}], "energy_above_the_lowest_form_eV": {"Rb2": 0.0, "Rb1": 0.02}, "neighbours_of_the_moving_ion": {"at_the_limiting_saddle": "1 F at 2.54 Å and 3 O at 2.72 to 2.79 Å", "nearest_other_atom_there": "O at 3.23 Å", "nearest_F_there_had_they_not_moved": "2.05 Å", "nearest_F_when_it_is_on_its_lattice_site": "2 at 2.81 Å"}, "size_correction_in_the_barrier_eV": 0.02, "by_the_learned_potential_alone": {"barrier_eV": 0.84, "energies_along_the_limiting_hop_without_size_correction_eV": [0.01, 0.08, 0.28, 0.63, 0.82, 0.61, 0.31, 0.09, 0.0], "limiting_hop_bows_by_Å": 0.2}}, "structure": {"cell": {"a": 13.189, "b": 5.971, "c": 7.719, "beta": 92.91}, "sites": [["Rb", "2a", 0, 0, 0], ["Rb", "2a", 0.4246, 0, 0.3419], ["Bi", "2a", 0.1151, 0, 0.5226], ["Bi", "2a", 0.7115, 0, 0.1821], ["Se", "2a", 0.3088, 0, 0.8973], ["Se", "2a", 0.6117, 0, 0.7498], ["Se", "2a", 0.8432, 0, 0.5623], ["O", "2a", 0.1878, 0, 0.8135], ["O", "2a", 0.5843, 0, 0.9635], ["O", "2a", 0.9415, 0, 0.4246], ["O", "4b", 0.0378, 0.2849, 0.6683], ["O", "4b", 0.2723, 0.2842, 0.4775], ["O", "4b", 0.3092, 0.2237, 0.0357], ["F", "4b", 0.0973, 0.2522, 0.2669]], "relaxed_in": "r²SCAN", "starting_structure": "a measured one from the Crystallography Open Database"}, "ground_state": {"method": "r²SCAN", "program": "dft", "energy_above_hull_meV_per_atom": 0, "magnetic_order": "none"}, "notes_on_the_results": {"notes": ["As the potential relaxes it, without DFT, the vacancy is lowest at Rb1. It is 0.01 eV higher at Rb2.", "For comparison, r²SCAN by the DFT code puts the limiting saddle 0.91 eV above the same form of the vacancy, with the same correction for the cell's size, where HSE06 has 0.84. r²SCAN's forces were already small for the vacancy, which it left as the potential had relaxed it.", "On the vacancy as the potential had relaxed it, HSE06 found forces of 0.33 eV/Å (rms), and took 1 step, which moved atoms by up to 0.05 Å. On the saddle as r²SCAN had relaxed it, HSE06 found forces of 0.39 eV/Å (rms), and took 1 step, which moved atoms by up to 0.05 Å.", "Of 5 candidate hops, the potential has a finished band for each. With no correction for the cell's size, it has the limiting hop's top at 0.82 eV. The lowest hops that this calculation left to the potential are one from Rb2 to Rb1, of 6.07 Å in the ac plane, with its top at 2.39 eV; one from Rb2 to Rb1, of 5.93 Å, at 2.85 eV; one from Rb1 to Rb1, of 5.97 Å along b, at 2.90 eV.", "HSE06's barrier was sought only for the easiest path. In the semilocal functional, the easiest path takes 0.91 eV, and joining hops into one network in all three directions takes 2.93 eV, by a calculation that rests partly on structures which only the potential relaxed. The search tries no hop longer than 6.3 Å, and the 2.93 eV hop is nearly that long, so it may have missed a lower path.", "In the supercell the potential has 0.82 eV for the saddle that limits its own easiest path, and on the same structures, with no atom moved, a second potential, PET-OMat, has 0.77 eV.", "The remaining notes are on the crystal's structure and ground state.", "Without spin–orbit coupling, a wide gap in r²SCAN of an oxide of Bi is typically within about 10% of the measured edge of absorption."]}, "run_times": {"this_property": ["HSE06 single point, 8 runs: from 16 s (18 atoms, 15 k-points) to 80 s (71 atoms, 1 k-point, charged cell) on 16 vCPUs (AMD EPYC), summing to 8.0 min.", "r²SCAN single point, 5 runs: from 7 s (18 atoms, 15 k-points) to 31 s (71 atoms, 1 k-point, charged cell) on 4 vCPUs (AMD EPYC), summing to 2.0 min.", "The learned potential PET-MAD, relaxations and nudged elastic bands for a vacancy's hops, then single points of the smaller cell in PET-OMat (71 atoms, at least 5 paths, minima and saddles relaxed again with 287 atoms): 8.1 min on 16 vCPUs (AMD EPYC).", "The learned potential PET-MAD, finite-difference Hessian to precondition DFT's steps, 3 runs (71 atoms): 82 to 84 s each on 4 vCPUs (AMD EPYC), summing to 4.2 min.", "Together these used 4.7 vCPU-hours."]}}